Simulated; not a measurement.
{"material": "amorphous Ca₀.₆Hf₀.₄O₁.₄ on 4H-SiC", "family": "amorphous insulators on GaN and silicon carbide", "design": {"channel": "4H-SiC", "host": "Ca", "guest": "Hf", "share": 0.4, "nitrogen": 0}, "what": "one periodic stack of amorphous Ca₀.₆Hf₀.₄O₁.₄ and 4H-SiC(0001), with two interfaces", "formula": "Ca24Hf16C120H24O68Si120", "method": "Quenched from the melt with the learned potential PET-MAD, and partly relaxed in r²SCAN with the channel's inner planes held. The barriers use this stack's line-up, HSE06 edges for the channel, and dielectric-dependent PBE0 edges for the vibrating glass. The channel is two mirrored halves, whose backs are capped with hydrogen and face each other across a gap.", "check_against_measurements": {"summary": "Barriers for holes were compared with 18 photoemission values from three groups, mostly of simple oxides on GaN. A change of insulator within one group's values was 0.63 eV off, against 1.03 eV for predicting no change, but among the metal oxides alone it was hardly better than predicting no change. Barriers for electrons failed the same check (1.6 eV off, no better than no change), and oxynitrides, the interface's own dipole and the other properties are unchecked.", "properties": {"barrier for holes": {"bar": "missed, with an error in a change of 0.63 eV, where 0.5 was allowed and predicting no change gives 1.03", "least_change_taken_as_resolved": "0.65 eV"}}, "failed": {"barrier for electrons": "an error in a change of 1.63 eV, against a bar of 0.50 and 1.60 for predicting no change"}}, "known_limit": "Against 12 measured cases on GaN and SiC, ten of this method's conduction edges were within about 0.8 eV, as often high as low. MgO's was about 3 eV too low, and that of an oxide of Al and Ti 1.5 eV too high. So a change in the barrier for electrons between insulators was no better than predicting none.", "caveats": ["By our own rule, a cell is partly crystallised if its cations' strongest Bragg peak is over half a perfect crystal's. Glassy ones have 0.15 to 0.4 of it, and some lie between.", "The hybrid's gaps of these glasses can miss those of real films by about 2 eV either way. Silica's is 9.9 eV against a measured 8.9 (Afanas'ev and Stesmans, 2000), and MgO's barriers on GaN are 2.3 eV for holes and 0.1 for electrons, against a measured 1.2 and 2.8 (Supardan and colleagues, 2019)."], "quench_ps": 13.8, "partly_crystallised": false, "strongest_bragg_peak_of_the_cations": 0.309, "barriers_ev": {"electrons": 0.77, "holes": 2.052}, "r2scan_gap_at_one_k_point_ev": 1.834, "largest_force_left_ev_angstrom": 0.065, "structure_from_learned_potential": {"lattice_angstrom": [[9.228, 5.328, 0.0], [-9.228, 5.328, 0.0], [0.0, 0.0, 47.322]], "sites_fractional": [["Si", 0.9986, 0.4988, 0.5801], ["Si", 0.1672, 0.8318, 0.579], ["Si", 0.9994, 0.9979, 0.5795], ["Si", 0.1611, 0.33, 0.5798], ["Si", 0.3381, 0.6688, 0.5795], ["Si", 0.3319, 0.1682, 0.5807], ["Si", 0.5016, 0.5006, 0.5802], ["Si", 0.6674, 0.8344, 0.5719], ["Si", 0.4954, 0.002, 0.579], ["Si", 0.6664, 0.3349, 0.5809], ["Si", 0.8334, 0.6681, 0.5814], ["Si", 0.8238, 0.1615, 0.5804], ["C", 0.1685, 0.6649, 0.5663], ["C", 0.3304, 0.0003, 0.5656], ["C", 0.1644, 0.1659, 0.566], ["C", 0.3328, 0.4993, 0.5669], ["C", 0.5002, 0.8362, 0.5651], ["C", 0.5003, 0.3347, 0.5665], ["C", 0.6673, 0.6663, 0.5657], ["C", 0.8342, 0.0014, 0.5652], ["C", 0.6629, 0.1669, 0.5661], ["C", 0.8333, 0.502, 0.5669], ["C", 0.9994, 0.8314, 0.5663], ["C", 0.9938, 0.3297, 0.5667], ["Si", 0.1666, 0.6658, 0.5262], ["Si", 0.3327, 0.0007, 0.5261], ["Si", 0.1667, 0.1665, 0.5264], ["Si", 0.3327, 0.4992, 0.5265], ["Si", 0.4995, 0.8339, 0.525], ["Si", 0.4998, 0.3333, 0.5266], ["Si", 0.667, 0.6658, 0.5254], ["Si", 0.8343, 0.0011, 0.5252], ["Si", 0.666, 0.1675, 0.5263], ["Si", 0.8334, 0.5004, 0.5267], ["Si", 0.0002, 0.8327, 0.5264], ["Si", 0.9985, 0.3326, 0.5265], ["C", 0.1667, 0.5, 0.5127], ["C", 0.3333, 0.8333, 0.5127], ["C", 0.1667, 1.0, 0.5127], ["C", 0.3333, 0.3333, 0.5127], ["C", 0.5, 0.6667, 0.5127], ["C", 0.5, 0.1667, 0.5127], ["C", 0.6667, 0.5, 0.5127], ["C", 0.8333, 0.8333, 0.5127], ["C", 0.6667, 1.0, 0.5127], ["C", 0.8333, 0.3333, 0.5127], ["C", 0.0, 0.6667, 0.5127], ["C", 0.0, 0.1667, 0.5127], ["Si", 0.1667, 0.5, 0.4727], ["Si", 0.3333, 0.8333, 0.4727], ["Si", 0.1667, 1.0, 0.4727], ["Si", 0.3333, 0.3333, 0.4727], ["Si", 0.5, 0.6667, 0.4727], ["Si", 0.5, 0.1667, 0.4727], ["Si", 0.6667, 0.5, 0.4727], ["Si", 0.8333, 0.8333, 0.4727], ["Si", 0.6667, 1.0, 0.4727], ["Si", 0.8333, 0.3333, 0.4727], ["Si", 0.0, 0.6667, 0.4727], ["Si", 0.0, 0.1667, 0.4727], ["C", 0.1667, 0.6667, 0.4594], ["C", 0.3333, 0.0, 0.4594], ["C", 0.1667, 0.1667, 0.4594], ["C", 0.3333, 0.5, 0.4594], ["C", 0.5, 0.8333, 0.4594], ["C", 0.5, 0.3333, 0.4594], ["C", 0.6667, 0.6667, 0.4594], ["C", 0.8333, 0.0, 0.4594], ["C", 0.6667, 0.1667, 0.4594], ["C", 0.8333, 0.5, 0.4594], ["C", 0.0, 0.8333, 0.4594], ["C", 0.0, 0.3333, 0.4594], ["Si", 0.1667, 0.6667, 0.4195], ["Si", 0.3333, 0.0, 0.4195], ["Si", 0.1667, 0.1667, 0.4195], ["Si", 0.3333, 0.5, 0.4195], ["Si", 0.5, 0.8333, 0.4195], ["Si", 0.5, 0.3333, 0.4195], ["Si", 0.6667, 0.6667, 0.4195], ["Si", 0.8333, 0.0, 0.4195], ["Si", 0.6667, 0.1667, 0.4195], ["Si", 0.8333, 0.5, 0.4195], ["Si", 0.0, 0.8333, 0.4195], ["Si", 0.0, 0.3333, 0.4195], ["C", 1.0, 0.5, 0.4063], ["C", 0.1667, 0.8333, 0.4063], ["C", 0.0, 0.0, 0.4063], ["C", 0.1667, 0.3333, 0.4063], ["C", 0.3333, 0.6667, 0.4063], ["C", 0.3333, 0.1667, 0.4063], ["C", 0.5, 0.5, 0.4063], ["C", 0.6667, 0.8333, 0.4063], ["C", 0.5, 1.0, 0.4063], ["C", 0.6667, 0.3333, 0.4063], ["C", 0.8333, 0.6667, 0.4063], ["C", 0.8333, 0.1667, 0.4063], ["Si", 1.0, 0.5, 0.3663], ["Si", 0.1667, 0.8333, 0.3663], ["Si", 0.0, 0.0, 0.3663], ["Si", 0.1667, 0.3333, 0.3663], ["Si", 0.3333, 0.6667, 0.3663], ["Si", 0.3333, 0.1667, 0.3663], ["Si", 0.5, 0.5, 0.3663], ["Si", 0.6667, 0.8333, 0.3663], ["Si", 0.5, 1.0, 0.3663], ["Si", 0.6667, 0.3333, 0.3663], ["Si", 0.8333, 0.6667, 0.3663], ["Si", 0.8333, 0.1667, 0.3663], ["C", 0.1667, 0.6667, 0.3529], ["C", 0.3333, 0.0, 0.3529], ["C", 0.1667, 0.1667, 0.3529], ["C", 0.3333, 0.5, 0.3529], ["C", 0.5, 0.8333, 0.3529], ["C", 0.5, 0.3333, 0.3529], ["C", 0.6667, 0.6667, 0.3529], ["C", 0.8333, 0.0, 0.3529], ["C", 0.6667, 0.1667, 0.3529], ["C", 0.8333, 0.5, 0.3529], ["C", 0.0, 0.8333, 0.3529], ["C", 0.0, 0.3333, 0.3529], ["H", 0.1667, 0.6667, 0.3303], ["H", 0.3333, 0.0, 0.3303], ["H", 0.1667, 0.1667, 0.3303], ["H", 0.3333, 0.5, 0.3303], ["H", 0.5, 0.8333, 0.3303], ["H", 0.5, 0.3333, 0.3303], ["H", 0.6667, 0.6667, 0.3303], ["H", 0.8333, 0.0, 0.3303], ["H", 0.6667, 0.1667, 0.3303], ["H", 0.8333, 0.5, 0.3303], ["H", 0.0, 0.8333, 0.3303], ["H", 0.0, 0.3333, 0.3303], ["Si", 0.0011, 0.501, 1.0], ["Si", 0.1726, 0.8385, 0.9976], ["Si", 0.0032, 0.0028, 0.9993], ["Si", 0.1673, 0.3372, 0.0009], ["Si", 0.3379, 0.6721, 0.9998], ["Si", 0.3352, 0.1714, 0.0014], ["Si", 0.4993, 0.502, 0.0003], ["Si", 0.6702, 0.8361, 0.9995], ["Si", 0.5044, 0.0023, 0.001], ["Si", 0.6683, 0.3324, 0.0019], ["Si", 0.8266, 0.6565, 0.9987], ["Si", 0.8364, 0.1687, 0.0004], ["C", 0.1696, 0.6708, 0.012], ["C", 0.3363, 0.0035, 0.0131], ["C", 0.1674, 0.1692, 0.0134], ["C", 0.3341, 0.5031, 0.0132], ["C", 0.5038, 0.8359, 0.0134], ["C", 0.5012, 0.3367, 0.014], ["C", 0.6666, 0.6677, 0.0129], ["C", 0.8363, 0.001, 0.013], ["C", 0.669, 0.1664, 0.014], ["C", 0.8349, 0.4995, 0.014], ["C", 0.9993, 0.8309, 0.0106], ["C", 0.002, 0.3354, 0.0139], ["Si", 0.1671, 0.6678, 0.0526], ["Si", 0.3336, 0.0003, 0.0531], ["Si", 0.1663, 0.1669, 0.0534], ["Si", 0.3334, 0.5006, 0.0533], ["Si", 0.5007, 0.8337, 0.0533], ["Si", 0.5001, 0.3341, 0.0536], ["Si", 0.6668, 0.667, 0.053], ["Si", 0.8338, 1.0, 0.053], ["Si", 0.6671, 0.1664, 0.0536], ["Si", 0.8339, 0.5003, 0.0534], ["Si", 0.9997, 0.8324, 0.0521], ["Si", 0.0003, 0.3337, 0.0534], ["C", 0.1667, 0.5, 0.0664], ["C", 0.3333, 0.8333, 0.0664], ["C", 0.1667, 1.0, 0.0664], ["C", 0.3333, 0.3333, 0.0664], ["C", 0.5, 0.6667, 0.0664], ["C", 0.5, 0.1667, 0.0664], ["C", 0.6667, 0.5, 0.0664], ["C", 0.8333, 0.8333, 0.0664], ["C", 0.6667, 1.0, 0.0664], ["C", 0.8333, 0.3333, 0.0664], ["C", 0.0, 0.6667, 0.0664], ["C", 0.0, 0.1667, 0.0664], ["Si", 0.1667, 0.5, 0.1064], ["Si", 0.3333, 0.8333, 0.1064], ["Si", 0.1667, 1.0, 0.1064], ["Si", 0.3333, 0.3333, 0.1064], ["Si", 0.5, 0.6667, 0.1064], ["Si", 0.5, 0.1667, 0.1064], ["Si", 0.6667, 0.5, 0.1064], ["Si", 0.8333, 0.8333, 0.1064], ["Si", 0.6667, 1.0, 0.1064], ["Si", 0.8333, 0.3333, 0.1064], ["Si", 0.0, 0.6667, 0.1064], ["Si", 0.0, 0.1667, 0.1064], ["C", 0.1667, 0.6667, 0.1197], ["C", 0.3333, 0.0, 0.1197], ["C", 0.1667, 0.1667, 0.1197], ["C", 0.3333, 0.5, 0.1197], ["C", 0.5, 0.8333, 0.1197], ["C", 0.5, 0.3333, 0.1197], ["C", 0.6667, 0.6667, 0.1197], ["C", 0.8333, 0.0, 0.1197], ["C", 0.6667, 0.1667, 0.1197], ["C", 0.8333, 0.5, 0.1197], ["C", 0.0, 0.8333, 0.1197], ["C", 0.0, 0.3333, 0.1197], ["Si", 0.1667, 0.6667, 0.1596], ["Si", 0.3333, 0.0, 0.1596], ["Si", 0.1667, 0.1667, 0.1596], ["Si", 0.3333, 0.5, 0.1596], ["Si", 0.5, 0.8333, 0.1596], ["Si", 0.5, 0.3333, 0.1596], ["Si", 0.6667, 0.6667, 0.1596], ["Si", 0.8333, 0.0, 0.1596], ["Si", 0.6667, 0.1667, 0.1596], ["Si", 0.8333, 0.5, 0.1596], ["Si", 0.0, 0.8333, 0.1596], ["Si", 0.0, 0.3333, 0.1596], ["C", 1.0, 0.5, 0.1728], ["C", 0.1667, 0.8333, 0.1728], ["C", 0.0, 0.0, 0.1728], ["C", 0.1667, 0.3333, 0.1728], ["C", 0.3333, 0.6667, 0.1728], ["C", 0.3333, 0.1667, 0.1728], ["C", 0.5, 0.5, 0.1728], ["C", 0.6667, 0.8333, 0.1728], ["C", 0.5, 1.0, 0.1728], ["C", 0.6667, 0.3333, 0.1728], ["C", 0.8333, 0.6667, 0.1728], ["C", 0.8333, 0.1667, 0.1728], ["Si", 1.0, 0.5, 0.2128], ["Si", 0.1667, 0.8333, 0.2128], ["Si", 0.0, 0.0, 0.2128], ["Si", 0.1667, 0.3333, 0.2128], ["Si", 0.3333, 0.6667, 0.2128], ["Si", 0.3333, 0.1667, 0.2128], ["Si", 0.5, 0.5, 0.2128], ["Si", 0.6667, 0.8333, 0.2128], ["Si", 0.5, 1.0, 0.2128], ["Si", 0.6667, 0.3333, 0.2128], ["Si", 0.8333, 0.6667, 0.2128], ["Si", 0.8333, 0.1667, 0.2128], ["C", 0.1667, 0.6667, 0.2262], ["C", 0.3333, 0.0, 0.2262], ["C", 0.1667, 0.1667, 0.2262], ["C", 0.3333, 0.5, 0.2262], ["C", 0.5, 0.8333, 0.2262], ["C", 0.5, 0.3333, 0.2262], ["C", 0.6667, 0.6667, 0.2262], ["C", 0.8333, 0.0, 0.2262], ["C", 0.6667, 0.1667, 0.2262], ["C", 0.8333, 0.5, 0.2262], ["C", 0.0, 0.8333, 0.2262], ["C", 0.0, 0.3333, 0.2262], ["H", 0.1667, 0.6667, 0.2488], ["H", 0.3333, 0.0, 0.2488], ["H", 0.1667, 0.1667, 0.2488], ["H", 0.3333, 0.5, 0.2488], ["H", 0.5, 0.8333, 0.2488], ["H", 0.5, 0.3333, 0.2488], ["H", 0.6667, 0.6667, 0.2488], ["H", 0.8333, 0.0, 0.2488], ["H", 0.6667, 0.1667, 0.2488], ["H", 0.8333, 0.5, 0.2488], ["H", 0.0, 0.8333, 0.2488], ["H", 0.0, 0.3333, 0.2488], ["O", 0.9012, 0.2645, 0.747], ["Ca", 0.2926, 0.153, 0.6582], ["O", 0.1517, 0.1331, 0.7388], ["Hf", 0.1648, 0.1823, 0.9376], ["O", 0.3314, 0.1713, 0.6143], ["O", 0.448, 0.9657, 0.9115], ["O", 0.5634, 0.2214, 0.8626], ["Ca", 0.212, 0.6857, 0.7481], ["O", 0.4815, 0.9883, 0.6132], ["Hf", 0.9543, 0.3322, 0.9381], ["O", 0.9125, 0.5843, 0.6721], ["O", 0.8875, 0.5371, 0.8707], ["O", 0.8577, 0.8147, 0.7392], ["O", 0.6689, 0.5721, 0.9079], ["Ca", 0.0111, 0.8382, 0.6426], ["O", 0.3379, 0.3586, 0.9185], ["O", 0.2423, 0.9164, 0.6686], ["O", 0.6539, 0.4914, 0.8446], ["Ca", 0.0797, 0.6422, 0.8976], ["Hf", 0.3536, 0.5714, 0.7015], ["O", 0.1742, 0.8226, 0.8614], ["O", 0.5118, 0.2366, 0.919], ["O", 0.7102, 0.013, 0.9074], ["Ca", 0.9811, 0.1566, 0.6404], ["O", 0.2998, 0.2079, 0.793], ["O", 0.1666, 0.5184, 0.7815], ["Ca", 0.9016, 0.0957, 0.8755], ["O", 0.1519, 0.3274, 0.614], ["Hf", 0.957, 0.3793, 0.7853], ["Hf", 0.6079, 0.4317, 0.9403], ["O", 0.0019, 0.5002, 0.6146], ["O", 0.1419, 0.4906, 0.7138], ["O", 0.5209, 0.2424, 0.6785], ["O", 0.0162, 0.0159, 0.9645], ["O", 0.2155, 0.8933, 0.733], ["O", 0.1646, 0.1338, 0.8617], ["Hf", 0.0975, 0.9346, 0.878], ["Hf", 0.7678, 0.371, 0.8417], ["Ca", 0.0513, 0.9164, 0.7094], ["O", 0.8052, 0.2278, 0.8639], ["O", 0.6602, 0.328, 0.968], ["Hf", 0.6428, 0.1665, 0.8952], ["O", 0.1719, 0.8234, 0.6136], ["Ca", 0.6651, 0.4896, 0.6463], ["O", 0.5055, 0.9991, 0.9657], ["O", 0.4134, 0.4901, 0.7347], ["O", 0.0459, 0.8769, 0.7908], ["O", 0.7125, 0.2788, 0.8018], ["Ca", 0.42, 0.9628, 0.7047], ["Ca", 0.6063, 0.7957, 0.6405], ["O", 0.997, 0.4906, 0.9659], ["Hf", 0.0228, 0.503, 0.6556], ["Ca", 0.3317, 0.4836, 0.6395], ["O", 0.9841, 0.9881, 0.6134], ["Ca", 0.4144, 0.2978, 0.8763], ["O", 0.0027, 0.2212, 0.7972], ["O", 0.2065, 0.0418, 0.9153], ["O", 0.9257, 0.304, 0.6715], ["O", 0.5192, 0.521, 0.6143], ["Ca", 0.0914, 0.0879, 0.817], ["O", 0.1458, 0.494, 0.9182], ["O", 0.7994, 0.1331, 0.6143], ["Ca", 0.5997, 0.7219, 0.7503], ["O", 0.2379, 0.6295, 0.6623], ["Hf", 0.5591, 0.8821, 0.9341], ["O", 0.6748, 0.8433, 0.9645], ["Hf", 0.33, 0.5309, 0.9351], ["O", 0.3569, 0.6808, 0.9653], ["O", 0.467, 0.1675, 0.7516], ["O", 0.0316, 0.0374, 0.6739], ["Hf", 0.2637, 0.0312, 0.7661], ["O", 0.7934, 0.6239, 0.9647], ["Ca", 0.8942, 0.0525, 0.7603], ["O", 0.5162, 0.9213, 0.6638], ["O", 0.8244, 0.6731, 0.6157], ["O", 0.2005, 0.8641, 0.9633], ["O", 0.5189, 0.6273, 0.6718], ["O", 0.8954, 0.8665, 0.8599], ["Hf", 0.3291, 0.8346, 0.6418], ["O", 0.2802, 0.3521, 0.6817], ["Ca", 0.1514, 0.738, 0.8169], ["Hf", 0.3594, 0.0326, 0.9405], ["O", 0.1701, 0.3428, 0.9653], ["O", 0.3252, 0.908, 0.7878], ["O", 0.9512, 0.5064, 0.8177], ["O", 0.3312, 0.1766, 0.9663], ["O", 0.4749, 0.698, 0.9139], ["Ca", 0.5521, 0.3558, 0.7896], ["O", 0.95, 0.5659, 0.7558], ["O", 0.4906, 0.4956, 0.9649], ["O", 0.012, 0.1902, 0.9168], ["O", 0.6725, 0.9255, 0.7717], ["O", 0.6832, 0.5895, 0.7782], ["Ca", 0.6419, 0.1616, 0.6451], ["O", 0.9637, 0.7707, 0.9043], ["O", 0.4213, 0.7571, 0.7227], ["O", 0.7994, 0.3343, 0.9169], ["Ca", 0.4219, 0.3002, 0.7153], ["Hf", 0.8862, 0.704, 0.7688], ["Ca", 0.9012, 0.4222, 0.7168], ["O", 0.6721, 0.3369, 0.6151], ["Ca", 0.8503, 0.8133, 0.9388], ["O", 0.3687, 0.6916, 0.6138], ["Hf", 0.7858, 0.6446, 0.8727], ["Ca", 0.0675, 0.2426, 0.7033], ["O", 0.8421, 0.1756, 0.9664], ["Ca", 0.2292, 0.35, 0.7678], ["Ca", 0.5729, 0.0502, 0.7817]]}, "structure_after_r2scan": {"lattice_angstrom": [[9.228, 5.328, 0.0], [-9.228, 5.328, 0.0], [0.0, 0.0, 47.322]], "sites_fractional": [["Si", 0.9979, 0.4982, 0.5791], ["Si", 0.1663, 0.8319, 0.579], ["Si", 0.9992, 0.0003, 0.5794], ["Si", 0.164, 0.332, 0.58], ["Si", 0.3369, 0.6701, 0.5795], ["Si", 0.3315, 0.1662, 0.5803], ["Si", 0.4985, 0.4988, 0.5799], ["Si", 0.667, 0.8337, 0.5695], ["Si", 0.4957, 0.003, 0.5786], ["Si", 0.6662, 0.3377, 0.5806], ["Si", 0.8341, 0.6699, 0.5807], ["Si", 0.8225, 0.1612, 0.5805], ["C", 0.1676, 0.6655, 0.5662], ["C", 0.33, 0.999, 0.5654], ["C", 0.1651, 0.167, 0.5661], ["C", 0.3324, 0.501, 0.5667], ["C", 0.5004, 0.8366, 0.5651], ["C", 0.499, 0.3341, 0.5663], ["C", 0.666, 0.6656, 0.5656], ["C", 0.8333, 0.0017, 0.5651], ["C", 0.6631, 0.1686, 0.5663], ["C", 0.8333, 0.5031, 0.5665], ["C", 0.9999, 0.8338, 0.5663], ["C", 0.9945, 0.3289, 0.5669], ["Si", 0.1665, 0.6658, 0.5263], ["Si", 0.3326, 0.0005, 0.5261], ["Si", 0.1669, 0.1666, 0.5265], ["Si", 0.3323, 0.4993, 0.5265], ["Si", 0.4993, 0.8339, 0.5247], ["Si", 0.4993, 0.3329, 0.5266], ["Si", 0.6667, 0.6653, 0.5251], ["Si", 0.8344, 0.0015, 0.5249], ["Si", 0.6661, 0.168, 0.5264], ["Si", 0.8335, 0.5007, 0.5266], ["Si", 0.0007, 0.8333, 0.5264], ["Si", 0.9984, 0.3322, 0.5267], ["C", 0.1667, 0.5, 0.5127], ["C", 0.3333, 0.8333, 0.5127], ["C", 0.1667, 1.0, 0.5127], ["C", 0.3333, 0.3333, 0.5127], ["C", 0.5, 0.6667, 0.5127], ["C", 0.5, 0.1667, 0.5127], ["C", 0.6667, 0.5, 0.5127], ["C", 0.8333, 0.8333, 0.5127], ["C", 0.6667, 1.0, 0.5127], ["C", 0.8333, 0.3333, 0.5127], ["C", 0.0, 0.6667, 0.5127], ["C", 0.0, 0.1667, 0.5127], ["Si", 0.1667, 0.5, 0.4727], ["Si", 0.3333, 0.8333, 0.4727], ["Si", 0.1667, 1.0, 0.4727], ["Si", 0.3333, 0.3333, 0.4727], ["Si", 0.5, 0.6667, 0.4727], ["Si", 0.5, 0.1667, 0.4727], ["Si", 0.6667, 0.5, 0.4727], ["Si", 0.8333, 0.8333, 0.4727], ["Si", 0.6667, 1.0, 0.4727], ["Si", 0.8333, 0.3333, 0.4727], ["Si", 0.0, 0.6667, 0.4727], ["Si", 0.0, 0.1667, 0.4727], ["C", 0.1667, 0.6667, 0.4594], ["C", 0.3333, 0.0, 0.4594], ["C", 0.1667, 0.1667, 0.4594], ["C", 0.3333, 0.5, 0.4594], ["C", 0.5, 0.8333, 0.4594], ["C", 0.5, 0.3333, 0.4594], ["C", 0.6667, 0.6667, 0.4594], ["C", 0.8333, 0.0, 0.4594], ["C", 0.6667, 0.1667, 0.4594], ["C", 0.8333, 0.5, 0.4594], ["C", 0.0, 0.8333, 0.4594], ["C", 0.0, 0.3333, 0.4594], ["Si", 0.1667, 0.6667, 0.4195], ["Si", 0.3333, 0.0, 0.4195], ["Si", 0.1667, 0.1667, 0.4195], ["Si", 0.3333, 0.5, 0.4195], ["Si", 0.5, 0.8333, 0.4195], ["Si", 0.5, 0.3333, 0.4195], ["Si", 0.6667, 0.6667, 0.4195], ["Si", 0.8333, 0.0, 0.4195], ["Si", 0.6667, 0.1667, 0.4195], ["Si", 0.8333, 0.5, 0.4195], ["Si", 0.0, 0.8333, 0.4195], ["Si", 0.0, 0.3333, 0.4195], ["C", 1.0, 0.5, 0.4063], ["C", 0.1667, 0.8333, 0.4063], ["C", 0.0, 0.0, 0.4063], ["C", 0.1667, 0.3333, 0.4063], ["C", 0.3333, 0.6667, 0.4063], ["C", 0.3333, 0.1667, 0.4063], ["C", 0.5, 0.5, 0.4063], ["C", 0.6667, 0.8333, 0.4063], ["C", 0.5, 1.0, 0.4063], ["C", 0.6667, 0.3333, 0.4063], ["C", 0.8333, 0.6667, 0.4063], ["C", 0.8333, 0.1667, 0.4063], ["Si", 1.0, 0.5, 0.3663], ["Si", 0.1667, 0.8333, 0.3663], ["Si", 0.0, 0.0, 0.3663], ["Si", 0.1667, 0.3333, 0.3663], ["Si", 0.3333, 0.6667, 0.3663], ["Si", 0.3333, 0.1667, 0.3663], ["Si", 0.5, 0.5, 0.3663], ["Si", 0.6667, 0.8333, 0.3663], ["Si", 0.5, 1.0, 0.3663], ["Si", 0.6667, 0.3333, 0.3663], ["Si", 0.8333, 0.6667, 0.3663], ["Si", 0.8333, 0.1667, 0.3663], ["C", 0.1667, 0.6667, 0.3529], ["C", 0.3333, 0.0, 0.3529], ["C", 0.1667, 0.1667, 0.3529], ["C", 0.3333, 0.5, 0.3529], ["C", 0.5, 0.8333, 0.3529], ["C", 0.5, 0.3333, 0.3529], ["C", 0.6667, 0.6667, 0.3529], ["C", 0.8333, 0.0, 0.3529], ["C", 0.6667, 0.1667, 0.3529], ["C", 0.8333, 0.5, 0.3529], ["C", 0.0, 0.8333, 0.3529], ["C", 0.0, 0.3333, 0.3529], ["H", 0.1667, 0.6667, 0.3303], ["H", 0.3333, 0.0, 0.3303], ["H", 0.1667, 0.1667, 0.3303], ["H", 0.3333, 0.5, 0.3303], ["H", 0.5, 0.8333, 0.3303], ["H", 0.5, 0.3333, 0.3303], ["H", 0.6667, 0.6667, 0.3303], ["H", 0.8333, 0.0, 0.3303], ["H", 0.6667, 0.1667, 0.3303], ["H", 0.8333, 0.5, 0.3303], ["H", 0.0, 0.8333, 0.3303], ["H", 0.0, 0.3333, 0.3303], ["Si", 0.9997, 0.4975, 0.9994], ["Si", 0.1704, 0.8348, 0.9979], ["Si", 0.0025, 0.9996, 0.9998], ["Si", 0.1664, 0.3337, 0.0011], ["Si", 0.3368, 0.6695, 0.9998], ["Si", 0.3361, 0.1687, 0.0014], ["Si", 0.4989, 0.5005, 0.001], ["Si", 0.6699, 0.8334, 0.9998], ["Si", 0.5039, 0.9996, 0.0009], ["Si", 0.668, 0.3315, 0.0012], ["Si", 0.8254, 0.6548, 0.9987], ["Si", 0.8355, 0.1655, 0.0005], ["C", 0.168, 0.6675, 0.0119], ["C", 0.3358, 0.0007, 0.0131], ["C", 0.168, 0.1669, 0.0134], ["C", 0.3327, 0.5006, 0.0133], ["C", 0.5031, 0.8335, 0.0134], ["C", 0.5012, 0.3347, 0.0139], ["C", 0.666, 0.6659, 0.0133], ["C", 0.8359, 0.9988, 0.0132], ["C", 0.6684, 0.1652, 0.0137], ["C", 0.8347, 0.4975, 0.0136], ["C", 0.9985, 0.8287, 0.011], ["C", 0.0012, 0.3328, 0.0138], ["Si", 0.1666, 0.6669, 0.0525], ["Si", 0.3336, 0.9999, 0.0531], ["Si", 0.1665, 0.1666, 0.0534], ["Si", 0.333, 0.5002, 0.0533], ["Si", 0.5007, 0.8333, 0.0532], ["Si", 0.5002, 0.3337, 0.0535], ["Si", 0.6667, 0.6667, 0.0531], ["Si", 0.8337, 0.9995, 0.0531], ["Si", 0.667, 0.1663, 0.0534], ["Si", 0.8339, 0.4998, 0.0531], ["Si", 0.9993, 0.8318, 0.0522], ["Si", 0.0001, 0.3333, 0.0533], ["C", 0.1667, 0.5, 0.0664], ["C", 0.3333, 0.8333, 0.0664], ["C", 0.1667, 1.0, 0.0664], ["C", 0.3333, 0.3333, 0.0664], ["C", 0.5, 0.6667, 0.0664], ["C", 0.5, 0.1667, 0.0664], ["C", 0.6667, 0.5, 0.0664], ["C", 0.8333, 0.8333, 0.0664], ["C", 0.6667, 1.0, 0.0664], ["C", 0.8333, 0.3333, 0.0664], ["C", 0.0, 0.6667, 0.0664], ["C", 0.0, 0.1667, 0.0664], ["Si", 0.1667, 0.5, 0.1064], ["Si", 0.3333, 0.8333, 0.1064], ["Si", 0.1667, 1.0, 0.1064], ["Si", 0.3333, 0.3333, 0.1064], ["Si", 0.5, 0.6667, 0.1064], ["Si", 0.5, 0.1667, 0.1064], ["Si", 0.6667, 0.5, 0.1064], ["Si", 0.8333, 0.8333, 0.1064], ["Si", 0.6667, 1.0, 0.1064], ["Si", 0.8333, 0.3333, 0.1064], ["Si", 0.0, 0.6667, 0.1064], ["Si", 0.0, 0.1667, 0.1064], ["C", 0.1667, 0.6667, 0.1197], ["C", 0.3333, 0.0, 0.1197], ["C", 0.1667, 0.1667, 0.1197], ["C", 0.3333, 0.5, 0.1197], ["C", 0.5, 0.8333, 0.1197], ["C", 0.5, 0.3333, 0.1197], ["C", 0.6667, 0.6667, 0.1197], ["C", 0.8333, 0.0, 0.1197], ["C", 0.6667, 0.1667, 0.1197], ["C", 0.8333, 0.5, 0.1197], ["C", 0.0, 0.8333, 0.1197], ["C", 0.0, 0.3333, 0.1197], ["Si", 0.1667, 0.6667, 0.1596], ["Si", 0.3333, 0.0, 0.1596], ["Si", 0.1667, 0.1667, 0.1596], ["Si", 0.3333, 0.5, 0.1596], ["Si", 0.5, 0.8333, 0.1596], ["Si", 0.5, 0.3333, 0.1596], ["Si", 0.6667, 0.6667, 0.1596], ["Si", 0.8333, 0.0, 0.1596], ["Si", 0.6667, 0.1667, 0.1596], ["Si", 0.8333, 0.5, 0.1596], ["Si", 0.0, 0.8333, 0.1596], ["Si", 0.0, 0.3333, 0.1596], ["C", 1.0, 0.5, 0.1728], ["C", 0.1667, 0.8333, 0.1728], ["C", 0.0, 0.0, 0.1728], ["C", 0.1667, 0.3333, 0.1728], ["C", 0.3333, 0.6667, 0.1728], ["C", 0.3333, 0.1667, 0.1728], ["C", 0.5, 0.5, 0.1728], ["C", 0.6667, 0.8333, 0.1728], ["C", 0.5, 1.0, 0.1728], ["C", 0.6667, 0.3333, 0.1728], ["C", 0.8333, 0.6667, 0.1728], ["C", 0.8333, 0.1667, 0.1728], ["Si", 1.0, 0.5, 0.2128], ["Si", 0.1667, 0.8333, 0.2128], ["Si", 0.0, 0.0, 0.2128], ["Si", 0.1667, 0.3333, 0.2128], ["Si", 0.3333, 0.6667, 0.2128], ["Si", 0.3333, 0.1667, 0.2128], ["Si", 0.5, 0.5, 0.2128], ["Si", 0.6667, 0.8333, 0.2128], ["Si", 0.5, 1.0, 0.2128], ["Si", 0.6667, 0.3333, 0.2128], ["Si", 0.8333, 0.6667, 0.2128], ["Si", 0.8333, 0.1667, 0.2128], ["C", 0.1667, 0.6667, 0.2262], ["C", 0.3333, 0.0, 0.2262], ["C", 0.1667, 0.1667, 0.2262], ["C", 0.3333, 0.5, 0.2262], ["C", 0.5, 0.8333, 0.2262], ["C", 0.5, 0.3333, 0.2262], ["C", 0.6667, 0.6667, 0.2262], ["C", 0.8333, 0.0, 0.2262], ["C", 0.6667, 0.1667, 0.2262], ["C", 0.8333, 0.5, 0.2262], ["C", 0.0, 0.8333, 0.2262], ["C", 0.0, 0.3333, 0.2262], ["H", 0.1667, 0.6667, 0.2488], ["H", 0.3333, 0.0, 0.2488], ["H", 0.1667, 0.1667, 0.2488], ["H", 0.3333, 0.5, 0.2488], ["H", 0.5, 0.8333, 0.2488], ["H", 0.5, 0.3333, 0.2488], ["H", 0.6667, 0.6667, 0.2488], ["H", 0.8333, 0.0, 0.2488], ["H", 0.6667, 0.1667, 0.2488], ["H", 0.8333, 0.5, 0.2488], ["H", 0.0, 0.8333, 0.2488], ["H", 0.0, 0.3333, 0.2488], ["O", 0.9409, 0.2912, 0.748], ["Ca", 0.3029, 0.1763, 0.6575], ["O", 0.1988, 0.1656, 0.7361], ["Hf", 0.1641, 0.1713, 0.9385], ["O", 0.3304, 0.1592, 0.6139], ["O", 0.4401, 0.9467, 0.9115], ["O", 0.5772, 0.2257, 0.8626], ["Ca", 0.2559, 0.718, 0.7507], ["O", 0.4841, 0.9893, 0.6128], ["Hf", 0.9563, 0.3206, 0.9383], ["O", 0.9167, 0.6073, 0.6705], ["O", 0.8929, 0.5188, 0.8742], ["O", 0.8871, 0.8415, 0.7356], ["O", 0.6622, 0.5452, 0.9066], ["Ca", 0.0116, 0.8501, 0.6416], ["O", 0.3514, 0.3512, 0.9211], ["O", 0.2439, 0.933, 0.6689], ["O", 0.6882, 0.4978, 0.841], ["Ca", 0.0936, 0.6378, 0.8984], ["Hf", 0.3958, 0.5974, 0.703], ["O", 0.1798, 0.8124, 0.8612], ["O", 0.5094, 0.2177, 0.9186], ["O", 0.7055, 0.9932, 0.9072], ["Ca", 0.9861, 0.1732, 0.64], ["O", 0.3546, 0.2498, 0.7895], ["O", 0.208, 0.5542, 0.7852], ["Ca", 0.8967, 0.0724, 0.8758], ["O", 0.1642, 0.3347, 0.6143], ["Hf", 0.9934, 0.4041, 0.7868], ["Hf", 0.584, 0.4127, 0.9399], ["O", 0.9989, 0.4955, 0.6135], ["O", 0.1934, 0.5102, 0.72], ["O", 0.526, 0.2473, 0.6773], ["O", 0.017, 0.0103, 0.9649], ["O", 0.2096, 0.8925, 0.7351], ["O", 0.1777, 0.1251, 0.8618], ["Hf", 0.0998, 0.9226, 0.8773], ["Hf", 0.793, 0.3659, 0.8428], ["Ca", 0.0794, 0.9404, 0.7062], ["O", 0.8006, 0.2, 0.8624], ["O", 0.6574, 0.3269, 0.9672], ["Hf", 0.6414, 0.1491, 0.8945], ["O", 0.168, 0.8224, 0.6138], ["Ca", 0.6687, 0.5079, 0.6453], ["O", 0.5043, 0.993, 0.9655], ["O", 0.4696, 0.5246, 0.7343], ["O", 0.0721, 0.9419, 0.7863], ["O", 0.7496, 0.3072, 0.8005], ["Ca", 0.4376, 0.9879, 0.7051], ["Ca", 0.6154, 0.8324, 0.6381], ["O", 0.996, 0.4826, 0.9653], ["Hf", 0.0229, 0.5227, 0.6538], ["Ca", 0.3381, 0.5058, 0.6401], ["O", 0.98, 0.9961, 0.6133], ["Ca", 0.4122, 0.2759, 0.8791], ["O", 0.0516, 0.2548, 0.7964], ["O", 0.2046, 0.033, 0.915], ["O", 0.9584, 0.3383, 0.6736], ["O", 0.5124, 0.5156, 0.6139], ["Ca", 0.1522, 0.1385, 0.8161], ["O", 0.1491, 0.481, 0.918], ["O", 0.7952, 0.1297, 0.6145], ["Ca", 0.6446, 0.7596, 0.7501], ["O", 0.2326, 0.6449, 0.6628], ["Hf", 0.5554, 0.8688, 0.9346], ["O", 0.6753, 0.8379, 0.9648], ["Hf", 0.3309, 0.5221, 0.9365], ["O", 0.3553, 0.6763, 0.9651], ["O", 0.4837, 0.1518, 0.7444], ["O", 0.0539, 0.0709, 0.6732], ["Hf", 0.2905, 0.0546, 0.7645], ["O", 0.7921, 0.6249, 0.9649], ["Ca", 0.9346, 0.0784, 0.7622], ["O", 0.517, 0.9371, 0.6639], ["O", 0.8269, 0.6801, 0.6148], ["O", 0.1957, 0.8571, 0.9635], ["O", 0.5394, 0.6601, 0.6691], ["O", 0.8949, 0.8519, 0.8621], ["Hf", 0.328, 0.847, 0.6425], ["O", 0.3156, 0.383, 0.6823], ["Ca", 0.2021, 0.7246, 0.8186], ["Hf", 0.3567, 0.0197, 0.9405], ["O", 0.1679, 0.3344, 0.9653], ["O", 0.3431, 0.9236, 0.7875], ["O", 0.9947, 0.4986, 0.8244], ["O", 0.3366, 0.1725, 0.966], ["O", 0.4759, 0.6845, 0.9145], ["Ca", 0.6078, 0.4201, 0.7956], ["O", 0.9893, 0.5926, 0.7599], ["O", 0.4861, 0.4939, 0.9658], ["O", 0.0143, 0.1779, 0.9165], ["O", 0.7094, 0.9608, 0.7716], ["O", 0.7418, 0.6449, 0.7792], ["Ca", 0.6348, 0.1711, 0.644], ["O", 0.9706, 0.7588, 0.9047], ["O", 0.4563, 0.786, 0.7231], ["O", 0.7989, 0.3068, 0.916], ["Ca", 0.4534, 0.3178, 0.7155], ["Hf", 0.9384, 0.7521, 0.7661], ["Ca", 0.9554, 0.4559, 0.7192], ["O", 0.6727, 0.3464, 0.6147], ["Ca", 0.8545, 0.8092, 0.9388], ["O", 0.3678, 0.6994, 0.6137], ["Hf", 0.795, 0.6307, 0.8739], ["Ca", 0.1009, 0.2672, 0.7031], ["O", 0.8417, 0.1671, 0.9664], ["Ca", 0.2667, 0.3883, 0.7646], ["Ca", 0.6002, 0.0778, 0.7795]]}, "definitions": "The barrier for holes is the channel's valence edge less the insulator's, and that for electrons is the insulator's conduction edge less the channel's. By our own rule, the glass's valence edge passes over one filled level for every 20 anions, which in oxides usually puts it 0.2 to 0.7 eV under the highest, and with nitrogen can put it further. Its conduction edge passes over up to as many empty levels that are spread over fewer than ten atoms.", "run_times": ["r²SCAN and HSE06 on the channel's crystal (8 atoms): 8 s on 16 vCPUs (Intel Xeon).", "melt, quench and vibrations of the glass with PET-MAD, 6 runs (108 atoms): 1,564 to 2,542 s each on 4 vCPUs (AMD EPYC).", "r²SCAN relaxation of the glass in the DFT code, 6 runs (108 atoms): 190 to 633 s each on 16 vCPUs (AMD EPYC, Intel Xeon).", "levels of the glass in the DFT code, once with HSE06 and twice with dielectric-dependent PBE0, 6 runs (108 atoms): 453 to 905 s each on 16 vCPUs (AMD EPYC, Intel Xeon).", "melt and quench of the insulator on the channel with PET-MAD, 10 runs (276 atoms): 727 to 1,948 s each on 16 vCPUs (AMD EPYC, Intel Xeon).", "r²SCAN relaxation of the stack in the DFT code, 10 runs (372 atoms): 219 to 561 s each on 16 vCPUs (AMD EPYC, Intel Xeon)."]}